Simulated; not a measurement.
{"formula": "ScHfCoSi2", "space_group": "C2/m", "property": "magnetic ground state among collinear orders", "method": {"name": "r²SCAN", "program": "dft", "known_error": "On metals of V to Ni other than oxides and halides in our tests, it told rightly whether a magnet has a net moment or is an antiferromagnet in 82 of 96, made strong magnets' net moments 14% too large on average, and gave moments to 13 of 22 that have no magnetic order. Its competing phases and elements may have used any of our builds. Put on one zero, their energies agreed within 0.13 meV per atom in nine of ten, but about one magnetic run in fifty ended in another state."}, "notes": ["The moments are spins alone, and a site's is that within a sphere whose radius is about 0.4 of its atom's shortest bond.", "The values with spin–orbit coupling rest on a further run, with no atom moved and the spins started along c. All the others leave it out.", "The polarisation is averaged over about 0.1 eV.", "Moments that are too large can reverse the polarisation's sign, as they do in iron.", "r²SCAN puts the magnetic metals Cr, Fe and Co too low in energy beside many of their compounds, so one that has been made can seem unstable, most of all where that element is among its competing phases.", "In our tests r²SCAN made most magnetic metals' net moments too large, a few by over half. A weak moment can be several times too large, and even a large one may not be real."], "caution": "Some of these results are doubtful; see the notes after them.", "values": {"magnetic_order": "ferromagnetic", "kind_of_order_is_decided_in_this_method": false, "net_moment_μB_per_formula_unit": 0.54, "magnetisation_T": 0.081, "site_moments_μB": {"Co": 0.64}, "spin_polarisation_at_fermi_level_percent": 20, "with_spin_orbit": {"sizes_of_spin_moments_μB": {"Co": 0.63}, "net_spin_moment_μB_per_formula_unit": 0.52}, "without_it_on_the_same_k_points": {"sizes_of_spin_moments_μB": {"Co": 0.63}, "net_spin_moment_μB_per_formula_unit": 0.51}, "list_of_orders": [{"order": "parallel spins", "energy_meV_per_magnetic_atom": 0}, {"order": "spins opposed in none of the Co–Co pairs at 2.95 Å, all at 4.71 Å and none at 6.19 Å", "energy_meV_per_magnetic_atom": 1.1}, {"order": "spins opposed in none of the Co–Co pairs at 2.95 Å, none at 4.71 Å and all at 6.19 Å", "energy_meV_per_magnetic_atom": 4.5}, {"order": "spins opposed in half of the Co–Co pairs at 2.95 Å, all at 4.71 Å and none at 6.19 Å", "energy_meV_per_magnetic_atom": 4.6}]}, "structure": {"cell": {"a": 9.734, "b": 3.902, "c": 9.353, "beta": 118.64}, "sites": [["Sc", "4i", 0.0022, 0, 0.1739], ["Hf", "4i", 0.1852, 0, 0.5993], ["Co", "4i", 0.2757, 0, 0.1285], ["Si", "4i", 0.3533, 0, 0.9304], ["Si", "4i", 0.4869, 0, 0.6246]], "relaxed_in": "r²SCAN", "starting_structure": "a guess, made by putting other elements into a known structure and scaling its cell"}, "ground_state": {"method": "r²SCAN", "program": "dft", "energy_above_hull_meV_per_atom": 3}, "notes_on_the_results": {"notes": ["By their coarse meshes of k-points, the list's energies can be several meV off.", "The magnetic order is undecided, since the lowest states are too close to rank with confidence. One of them has opposed spins and no net moment, and the values are for another.", "This is the lowest state found from 14 collinear starts. The list's distances and energies, per Co, are from rougher runs with fewer k-points, on the structure relaxed from parallel spins. With the two compared states relaxed and with the full k-points, the best other state lies 1.6 meV per Co higher. The list leaves out further states, from +9.4 up."]}}